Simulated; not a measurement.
{"formula": "Ba2Bi2O5", "space_group": "P2_1/c", "property": "self-trapping of a carrier as a small polaron", "of": {"carrier": "electron"}, "method": {"name": "r²SCAN supercell at one k-point, searched from several distortions in PBEsol, with the carrier's self-interaction avoided by taking its energy from an orbital of the distorted, neutral cell and its forces from a run with a twentieth of it, and corrected for the cell's size", "program": "VASP 6.6.1, with our DFT code for the permittivities, and pydefect 0.10.1 for the correction", "known_error": "In 34 cases in oxides and halides, of which only three were free holes, it agreed with measurement on whether a carrier traps itself."}, "notes": ["Spin–orbit coupling is left out, which on Bi could change the trapping energy by a tenth of an eV or more.", "The remaining notes are on the crystal's structure and ground state.", "With spin–orbit coupling a gap in r²SCAN is usually too narrow, so it needn't be nearer the real one than the gap without."], "caution": "Some of these results are doubtful; see the notes after them.", "values": {"trapping_energy_eV": null}, "structure": {"cell": {"a": 7.415, "b": 7.543, "c": 6.167, "beta": 100.4}, "sites": [["Ba", "4e", 0.3664, 0.0759, 0.2243], ["Bi", "4e", 0.1293, 0.6199, 0.2298], ["O", "2a", 0, 0, 0], ["O", "4e", 0.3089, 0.7313, 0.961], ["O", "4e", 0.3138, 0.0874, 0.7567]], "relaxed_in": "r²SCAN", "starting_structure": "a calculated one from the Materials Project"}, "ground_state": {"method": "r²SCAN", "program": "our DFT code", "energy_above_hull_meV_per_atom": 0, "magnetic_order": "none"}, "notes_on_the_results": {"notes": ["The supercell has 54 atoms, and its images lie 9.7 Å apart. In that cell, at one mean-value k-point, away from Γ, VASP relaxed three starting distortions with PBEsol, in which none bound the electron, and then the likeliest of them with r²SCAN. In r²SCAN, at that k-point, the undistorted cell's lowest empty orbital is 55% on Bi, 37% on O and 8% on Ba, counting only what lies within spheres about the atoms, which would miss much of it if it is s-like. The electron's level is the energy of the lowest empty orbital of the distorted, neutral cell.", "The numbers below aren't settled, and the electron may not be trapped at all, since it is spread over many atoms, and bound only by the correction for the cell's size.", "The electron may trap itself, but gains only 0.06 eV over a free one at the conduction-band bottom, which is within this method's error. Its level lies 0.95 eV below that edge, and the distortion costs 0.89 eV of that. In this small cell the electron is on the verge of spreading out, so these numbers are for the lowest-energy structure in which it stayed localised. The true polaron may be a little wider, with a slightly different energy, and its level's depth is less certain than usual.", "24% of its orbital is on one Bi, with 20% on another Bi and 21% in all on two O, up to 5.8 Å away. The first Bi's 4 bonds to O, of 2.07 to 2.43 Å, lengthen by between 0.03 and 0.21 Å.", "These energies already include pydefect's correction for the cell's small size, mostly for the ions' polarisation beyond it. It lowers the electron's energy by 0.30 eV and deepens its level by 0.60 eV, but those parts depend on the supercell, and only the totals belong to the crystal. The correction uses a high-frequency permittivity of 4.4 to 5.2 by axis, and a static permittivity of 16 to 69 by axis.", "Hopping barrier: not settled, since hops are searched for in PBEsol, which doesn't hold the electron in this state.", "The remaining notes are on the crystal's structure and ground state.", "Learned potentials relaxed some other structures of this formula and put them higher, and DFT didn't calculate them, so one may still be lower.", "Without spin–orbit coupling, a wide gap in r²SCAN of an oxide of Bi is typically within about 10% of the measured edge of absorption."]}, "run_times": {"this_property": ["Our DFT code, r²SCAN single point (18 atoms, 36 k-points): 12 s on 4 vCPUs (AMD EPYC).", "Our DFT code, r²SCAN DFPT Γ-point phonons, permittivity and Born charges with their ground state (18 atoms, 48 k-points, further k-points of its own for the field's response): 74 s on 16 vCPUs (AMD EPYC).", "Our DFT code, r²SCAN DFPT Γ-point phonons with their ground state (18 atoms, 160 k-points): 1.9 min on 16 vCPUs (AMD EPYC).", "pydefect, finite-size charge corrections: 5 s on 4 vCPUs (AMD EPYC)."]}}